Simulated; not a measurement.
{"formula": "BaAg2S2", "space_group": "P-3m1", "property": "spin–orbit splittings at the band edges", "method": {"name": "r²SCAN with spin–orbit coupling", "program": "dft", "known_error": "In our tests on 11 semiconductors with no atom heavier than tellurium, r²SCAN's split-off energies were typically 5% under the measured ones (in Carrier and Wei, arXiv:cond-mat/0403409), while its gaps are usually too narrow, and its spin splittings have had only one test against measurement (Sakano et al., arXiv:1205.3005)."}, "notes": ["The bands, and so the gap, were made self-consistent with spin–orbit coupling, with no atom moved.", "The crystal has an inversion, which with time reversal keeps every level twofold, so no band's spins are split.", "The remaining notes are on the crystal's structure and ground state.", "A real form can lie above another if it is made at high pressure or temperature. DFT can also misrank two forms, as r²SCAN puts rutile above anatase, and hcp Co above bcc.", "r²SCAN puts Cu's and Ag's filled d levels too high, so such a compound's gap is typically 0.6 to 1.1 eV too narrow, and can close."], "caution": "The crystal's structure or ground state is in some doubt; see the notes after the results.", "structure": {"cell": {"a": 4.385, "c": 7.239}, "sites": [["Ag", "2d", "1/3", "2/3", 0.3761], ["Ba", "1a", 0, 0, 0], ["S", "2d", "1/3", "2/3", 0.7441]], "relaxed_in": "r²SCAN", "starting_structure": "a measured one from the Crystallography Open Database"}, "values": {"r²SCAN_gap_without_the_coupling_eV": 1.38, "r²SCAN_gap_with_the_coupling_eV": 1.37, "valence_top_at": "Γ", "conduction_bottom_at": "Γ", "valence_spin_splitting_meV": 0, "valence_spin_splitting_coefficient_α_eV_Å": 0, "conduction_spin_splitting_meV": 0, "conduction_spin_splitting_coefficient_α_eV_Å": 0}, "ground_state": {"method": "r²SCAN", "program": "dft", "energy_above_hull_meV_per_atom": 26, "magnetic_order": "none"}, "notes_on_the_results": {"notes": ["Without the coupling, the valence edge at Γ has three levels within 144 meV. With it, the second pair of levels there lies 5.4 meV lower than the first, and the third 149 meV lower. The closest fit to one threefold level has a split-off energy of 8.7 meV. That doesn't count as a value, since unrelated levels can fit so small an energy by chance.", "Without the coupling, the conduction edge isn't a threefold level that lies clear of the other bands, so it gets no split-off energy.", "The remaining notes are on the crystal's structure and ground state.", "The crystal lies 26 meV per atom above another structure of this formula, one from our own calculations in space group R-3."]}, "run_times": {"this_property": ["r²SCAN+SOC single point with band energies (5 atoms, 108 k-points, with a search for the band edges): 15 s on 16 vCPUs (AMD EPYC)."]}}